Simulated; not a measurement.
{"formula": "Ru2RhPt6", "space_group": "C2/m", "property": "electric field gradients and quadrupole couplings", "method": {"name": "r²SCAN", "program": "dft", "known_error": "These runs use's own PAW data, which differ from the ground state's."}, "notes": ["The gradients are for atoms at rest. Vzz is the tensor's principal value of largest size. A coupling is the size of eQVzz/h, for the isotope's tabulated quadrupole moment Q (Stone, IAEA, INDC(NDS)-0833, 2021). A site's number counts its element's sites in the structure's order.", "Spin–orbit coupling is left out, which can move the gradients at and beside Pt. In our tests it moved some heavy elements' by next to nothing, and Bi's in Bi₂Se₃ by over half."], "caution": "Some of these results are doubtful; see the notes after them.", "values": {"sites": {"Ru": {"Vzz_1e21_V_per_m2": 1.28, "asymmetry": 0.63, "isotope": "101Ru", "quadrupole_coupling_size_MHz": 14.2, "highest_NQR_line_MHz": 4.0}, "Rh": {"Vzz_1e21_V_per_m2": null}, "Pt1": {"Vzz_1e21_V_per_m2": 4.48, "asymmetry": 0.12, "Vzz_axis": "at 43° to its shortest bond (to Rh)"}, "Pt2": {"Vzz_1e21_V_per_m2": 5.08, "asymmetry": 0.02, "Vzz_axis": "at 33° to its shortest bond (to Ru)"}, "Pt3": {"Vzz_1e21_V_per_m2": 4.46, "asymmetry": 0.23, "Vzz_axis": "at 41° to its shortest bond (to Rh)"}}}, "structure": {"cell": {"a": 14.26, "b": 2.755, "c": 8.242, "beta": 124.99}, "sites": [["Ru", "4i", 0.3277, 0, 0.6572], ["Rh", "2a", 0, 0, 0], ["Pt", "4i", 0.0039, 0, 0.3297], ["Pt", "4i", 0.3314, 0, 0.3355], ["Pt", "4i", 0.3354, 0, 0.9961]], "relaxed_in": "r²SCAN", "starting_structure": "a calculated one from the Alexandria database"}, "ground_state": {"method": "r²SCAN", "program": "dft", "energy_above_hull_meV_per_atom": 39, "magnetic_order": "none"}, "notes_on_the_results": {"notes": ["In 10²¹ V/m², Vzz comes out as −0.42 (asymmetry 0.82) at Rh. That isn't given as a value, since it changes much with the k-points.", "At Pt3, a coarser mesh of k-points changes the gradient by 5%.", "By Löwdin's projections in the DFT code, Pt1's d orbitals hold 8.90 electrons, and dxy + dx²−y² − (dxz + dyz)/2 − dz² is +0.04, with z along the axis of Vzz; Pt2's d orbitals hold 8.89 electrons, and dxy + dx²−y² − (dxz + dyz)/2 − dz² is +0.06, with z along the axis of Vzz; Pt3's d orbitals hold 8.91 electrons, and dxy + dx²−y² − (dxz + dyz)/2 − dz² is +0.03, with z along the axis of Vzz. These counts move charge from anions to cations, so they compare only between sites with like neighbours, and to about 0.03 electron. A positive imbalance makes Vzz more positive, but uneven p orbitals, which aren't counted, often outweigh it.", "The gradient at Pt1, Pt2 and Pt3 is what is left of large parts that cancel.", "At Ru, a coarser mesh of k-points may change the gradient by up to a quarter, or by 0.04 × 10²¹ V/m² where it is small.", "We haven't compared a gradient at Pt1, Pt2 and Pt3 with measurement, so the known error doesn't cover it.", "Where the asymmetry is near 1, Vzz's sign and axis say little."]}, "run_times": {"this_property": ["r²SCAN single point with electric field gradients (9 atoms, 3,000 k-points): 63 s on 16 vCPUs (Intel Xeon).", "r²SCAN single point with electric field gradients on a coarser k-mesh as a check (9 atoms, 1,536 k-points): 3.5 min on 4 vCPUs (Intel Xeon).", "r²SCAN single point (9 atoms, 648 k-points): 17 s on 16 vCPUs (AMD EPYC).", "Together these used 35 vCPU-minutes."]}}